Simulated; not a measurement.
{"formula": "LuNiO3", "space_group": "Imma", "property": "relaxed structure and formation energy", "method": {"name": "r²SCAN+U (U = 2.4 eV on Ni)", "program": "dft", "known_error": "On oxides and halides with a U in our tests, it missed measured formation enthalpies by 0.03 eV per atom and volumes by 1% on average. Its competing phases and elements may have used any of our builds. Put on one zero, their energies agreed within 0.13 meV per atom in nine of ten, but about one magnetic run in fifty ended in another state."}, "notes": ["A learned potential took the relaxation's first steps, and DFT finished it. No distortion of lower symmetry was looked for, except any that an order of spins or orbitals brings, so the crystal may be unstable against one.", "The hull is built from a list of measured and predicted phases of these elements, in the same method. Most of those were relaxed by a learned potential and then loosely by DFT, which in a few left the potential's cell as it was.", "The energies of the metals with a U, and of O₂, F₂ and Cl₂, each have a shift that is fitted to measured formation enthalpies.", "The states at the Fermi level are averaged over about 0.1 eV.", "A label such as O1 counts that element's sites, in the structure's order.", "The formation energy is relative to hcp Lu (ferromagnetic in r²SCAN, unlike the real metal; the moments lower that metal by about 25 meV per Lu atom), Ni's fitted energy and O₂'s fitted energy.", "r²SCAN+U can choose the wrong magnetic order, or give one to a crystal that really has none.", "With a U, an order of the d orbitals can distort a crystal far more than it really does."], "caution": "Some of these results are doubtful; see the notes after them.", "structure": {"cell": {"a": 5.184, "b": 7.624, "c": 5.252}, "sites": [["Lu", "4e", 0, 0.25, 0.4761], ["Ni", "4a", 0, 0, 0], ["O", "4e", 0, 0.25, 0.89], ["O", "8g", 0.25, 0.0655, 0.25]], "relaxed_in": "r²SCAN+U (U = 2.4 eV on Ni)", "before_relaxation": {"source": "a calculated one from the Open Quantum Materials Database", "space_group": "R-3c", "cell": {"a": 5.338, "c": 12.096}, "sites": [["Lu", "6a", 0, 0, 0.25], ["Ni", "6b", 0, 0, 0], ["O", "18e", 0.403, 0, 0.25]]}}, "values": {"formation_energy_eV_per_atom": -2.408, "energy_above_hull_meV_per_atom": 73, "band_gap_eV": 0.0, "states_at_fermi_level_per_eV_per_atom": 0.1, "unenhanced_sommerfeld_coefficient_mJ_per_K2_per_mol_of_atoms": 0.24, "density_g_per_cm3": 9.01, "volume_Å3_per_atom": 10.38, "magnetic_order": "ferromagnetic", "kind_of_order_is_decided_in_this_method": true, "net_moment_μB_per_formula_unit": 1.0, "dimensions_of_bonding": 3, "is_polar": false, "nearest_neighbours_Å": {"Ni–O": 1.91, "Lu–O": 2.17}, "neighbours": {"Lu": "7 O (1 at 2.17, 4 at 2.25 and 2 at 2.69 Å) [5 more O at 3.08 to 3.09 Å]", "Ni": "6 O (4 at 1.91 and 2 at 1.99 Å) [NiO₆ octahedron, angles 85 to 95°]", "O1": "2 Ni at 1.99 Å and 3 Lu (1 at 2.17 and 2 at 2.69 Å)", "O2": "2 Ni at 1.91 Å (150° apart) and 2 Lu at 2.25 Å"}, "shortest_distances_of_other_pairs_Å": {"Lu–Ni": 3.14, "Lu–Lu": 3.52, "Ni–Ni": 3.69}, "lowest_mixture_of_other_formulas": [{"formula": "Lu2O2(O2)", "space_group": "C2/m", "share_of_atoms": 0.429, "formation_energy_eV_per_atom": -3.296, "structure_is_by_analogy": true}, {"formula": "Ni7O8", "space_group": "Fm-3m", "share_of_atoms": 0.429, "formation_energy_eV_per_atom": -1.166, "structure_is_from": "our own calculations"}, {"formula": "Lu2O3", "space_group": "Ia-3", "share_of_atoms": 0.143, "formation_energy_eV_per_atom": -3.949, "structure_is_from": "the Materials Project"}], "energy_above_that_mixture_meV_per_atom": 68}, "measured": ["Measured on LuNiO3 (P21/c): volume 10.31 Å³/atom (diffraction)."], "notes_on_the_results": {"notes": ["The crystal's relaxation began in space group R-3c with 10 atoms in the primitive cell, and didn't keep that symmetry.", "Through its 7 O, Lu shares edges with 4 Lu and 6 Ni, and corners with 2 Lu and 2 Ni. Through its 6 O, Ni shares edges with 6 Lu, and corners with 2 Lu and 6 Ni (Ni–O–Ni 146 to 150°).", "The crystal lies 73 meV per atom above another structure of this formula, a measured one (COD 1525572) in space group P2_1/c. That structure has a formation energy of −2.481 eV per atom and 10.3 Å³ per atom, and is listed with 20 atoms in its primitive cell. On its own mesh of k-points, that structure's gap is 0.5 eV in r²SCAN+U (a full calculation may find another magnetic order, and a gap that differs by about 1 eV).", "Occupations of the d shells' natural orbitals, out of 1 for each spin, with U = 2.4 eV on Ni: Ni, majority 1.00 × 3, 0.86, 0.81 and minority 1.00, 0.99 × 2, 0.27, 0.24.", "The electrons with a U may settle in several states, and this is the lowest that a search found in this cell. The orbitals with a U have less symmetry than the starting structure, and the atoms were free to follow.", "Its electrons could fill whole bands, but these overlap the next by at least 0.70 eV.", "The crystal comes out as a metal with its U, which suits insulators: a U favours moments, and an order of charges or orbitals that would open a gap can be missed."]}, "run_times": {"relaxation_and_ground_state": ["The learned potential PET-OMat, first guess at the structure, which DFT may not use (10 atoms): 9 s on 4 vCPUs (Intel Xeon).", "r²SCAN+U single point, 33 runs: from 8 s (10 atoms, 108 k-points, spin-polarised) to 53 s (40 atoms, 12 k-points, spin-polarised, light settings) on 4 vCPUs (AMD EPYC), summing to 12 min.", "r²SCAN+U single point, 17 runs (spin-polarised): from 12 s (20 atoms, 200 k-points, light settings) to 1.7 min (40 atoms, 96 k-points) on 16 vCPUs (AMD EPYC), summing to 9.2 min.", "r²SCAN+U search for the lowest filling of the orbitals, 4 runs (spin-polarised, light settings): from 9 s to 58 s (both of those: 10 atoms, 3×3×3 k-mesh) on 4 vCPUs (AMD EPYC), summing to 2.2 min.", "r²SCAN+U relaxation, 11 runs (spin-polarised): from 13 s (10 atoms, 432 k-points, 5 steps) to 7.5 min (40 atoms, 100 k-points, 16 steps) on 16 vCPUs (AMD EPYC), summing to 22 min.", "r²SCAN+U single point, 2 runs (10 atoms, 7×7×7 k-mesh, spin-polarised, light settings): 39 to 72 s each on 4 vCPUs (AMD EPYC).", "r²SCAN+U single point (40 atoms, 128 k-points, spin-polarised, light settings): 5.7 min on 16 vCPUs (AMD EPYC).", "r²SCAN+U single point with band energies, 2 runs (10 atoms, 960 k-points, spin-polarised): 27 s (bands at 55 k-points) and 36 s (bands at 546 k-points) on 16 vCPUs (AMD EPYC).", "Together these used 11 vCPU-hours."]}}